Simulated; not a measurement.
{"formula": "ZnIn4", "space_group": "I4/m", "property": "electric field gradients and quadrupole couplings", "method": {"name": "r²SCAN", "program": "dft", "known_error": "In our tests on 74 crystals, 83 quadrupole couplings of various elements lay typically 10% from the measured ones, and within 25% four times in five, though small ones can be far off."}, "notes": ["The gradients are for atoms at rest. Vzz is the tensor's principal value of largest size. A coupling is the size of eQVzz/h, for the isotope's tabulated quadrupole moment Q (Stone, IAEA, INDC(NDS)-0833, 2021).", "Spin–orbit coupling is left out, which can move the gradients at and beside In. In our tests it moved some heavy elements' by next to nothing, and Bi's in Bi₂Se₃ by over half."], "caution": "Some of these results are doubtful; see the notes after them.", "structure": {"cell": {"a": 7.384, "c": 4.396}, "sites": [["Zn", "2a", 0, 0, 0], ["In", "8h", 0.21, 0.4038, 0]], "relaxed_in": "r²SCAN", "starting_structure": "a calculated one from the Alexandria database"}, "values": {"sites": {"Zn": {"Vzz_1e21_V_per_m2": -0.82, "asymmetry": 0.0, "isotope": "67Zn", "quadrupole_coupling_size_MHz": 2.43, "highest_NQR_line_MHz": 0.73}, "In": {"Vzz_1e21_V_per_m2": 0.32, "asymmetry": 0.34, "Vzz_axis": "at right angles to c", "isotope": "115In", "quadrupole_coupling_size_MHz": 5.92, "highest_NQR_line_MHz": 0.977}}}, "ground_state": {"method": "r²SCAN", "program": "dft", "energy_above_hull_meV_per_atom": 83, "magnetic_order": "none"}, "notes_on_the_results": {"notes": ["At In, a coarser mesh of k-points changes the gradient by 17%.", "By Löwdin's projections, In's p orbital along the axis of Vzz holds 0.66 electrons, and the two across it 0.63 each on average. These counts move charge from anions to cations, so they compare only between sites with like neighbours, and to about 0.03 electron. In our tests an imbalance of under 0.2 electron followed the gradient poorly.", "At Zn, a coarser mesh of k-points may change the gradient by up to a quarter, or by 0.04 × 10²¹ V/m² where it is small.", "The remaining notes are on the crystal's structure and ground state.", "Another structure of this formula, one from Alexandria in space group Fmmm, lies 21 meV per atom below the crystal."]}, "run_times": {"this_property": ["r²SCAN single point with electric field gradients (5 atoms, 4,000 k-points): 23 s on 16 vCPUs (Intel Xeon).", "r²SCAN single point with electric field gradients (5 atoms, 1,440 k-points): 27 s on 4 vCPUs (Intel Xeon).", "r²SCAN single point (5 atoms, 768 k-points): 10 s on 4 vCPUs (Intel Xeon).", "Together these used 8.6 vCPU-minutes."]}}